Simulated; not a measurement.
{"formula": "In7GeIrO8", "space_group": "F-43m", "property": "surface energy and band edges", "of": {"face": "(1 1 0)", "termination": "half a plane of In4O2, with O at 0.32 Å beneath it as cut"}, "method": {"name": "r²SCAN on a slab, with HSE06 for the band edges that are marked so", "program": "dft", "known_error": "In our tests on ten faces, ionisation energies were on average 0.4 eV off in HSE06 and 0.8 in r²SCAN, and up to 1.1 and 1.7 too low (MgO), and seven faces' affinities 0.3 and 0.4 eV off on average, and up to 0.9 and 1.2; the surface energy is untested."}, "notes": ["The band edges are the crystal's own, and leave out the face's states in the gap.", "The cut leaves half of one plane on each side, and a face that ends in a whole plane can have very different values.", "The cut breaks 16.4 In–O (2.22 to 2.37 Å) bonds per nm², for the two new faces together.", "The slab is bare and stoichiometric. A learned potential (PET-OMat) chose its cut and starting positions, from which r²SCAN relaxed it, with its middle held. A reconstruction may have been missed.", "The values leave out spin–orbit coupling.", "The remaining notes are on the crystal's structure and ground state.", "The gap of an oxide of Zn, Cd, In or tetravalent Sn in r²SCAN is often half the real one."], "structure": {"cell": {"a": 10.162}, "sites": [["In", "4a", 0, 0, 0], ["In", "24g", 0.5007, 0.25, 0.25], ["Ge", "4b", 0.5, 0.5, 0.5], ["Ir", "4c", 0.25, 0.25, 0.25], ["O", "16e", 0.6011, 0.6011, 0.6011], ["O", "16e", 0.8796, 0.8796, 0.8796]], "relaxed_in": "r²SCAN", "starting_structure": "a calculated one from the Materials Project", "slab": {"atoms": 85, "thickness_A": 18.0, "surface_cell": {"a": 7.19, "b": 10.16, "gamma": 90.0}}}, "values": {"surface_energy_J_per_m2": 0.76, "ionisation_energy_eV": 4.88, "electron_affinity_eV": 4.07, "ionisation_energy_hse06_eV": 5.07, "electron_affinity_hse06_eV": 3.69, "gap_at_face_eV": 0.55, "filled_surface_states_above_valence_top_eV": 0.26, "tensile_surface_stress_averaged_over_directions_N_per_m": -0.1, "outer_atoms_move_out_from_slab_middle_A": {"O": -0.07, "In": -0.27}}, "ground_state": {"method": "r²SCAN", "program": "dft", "energy_above_hull_meV_per_atom": 0, "magnetic_order": "none"}, "notes_on_the_results": {"notes": ["The band edges in HSE06 rest on its gap for the crystal, of 1.38 eV. In our tests on eight semiconductors of Ru or Ir, HSE06's gaps were 0.3 eV wider than measured on average, and r²SCAN's were the nearer in six."]}, "run_times": {"this_property": ["The learned potential PET-OMat, first guess at the structure, which DFT may not use (17 atoms): 9 s on 4 vCPUs (AMD EPYC).", "The learned potential PET-OMat, screening and relaxations of candidate slabs, 3 runs (at most 128 atoms): from 2.4 min (1 face) to 4.5 min (7 faces) on 16 vCPUs (AMD EPYC), summing to 9.3 min.", "r²SCAN single point, 6 runs: from 16 s (51 atoms, 16 k-points, cell with vacuum) to 2.3 min (136 atoms, 8 k-points, cell with vacuum) on 16 vCPUs (AMD EPYC), summing to 5.4 min.", "r²SCAN single point, 4 runs: from 24 s (17 atoms, 96 k-points) to 65 s (51 atoms, 6 k-points, cell with vacuum) on 4 vCPUs (AMD EPYC), summing to 2.9 min.", "r²SCAN relaxation in a fixed cell, 2 runs (12 k-points, cell with vacuum): 56 s (51 atoms, 6 steps) and 89 s (85 atoms, 5 steps) on 16 vCPUs (AMD EPYC).", "r²SCAN single point with band energies (85 atoms, 12 k-points, bands at 14 k-points, cell with vacuum): 1.8 min on 16 vCPUs (AMD EPYC).", "r²SCAN single point with band energies (17 atoms, 4×4×4 k-mesh, bands at 1 k-point): 10 s on 4 vCPUs (AMD EPYC).", "HSE06 single point, 2 runs: 29 s (17 atoms, 4×4×4 k-mesh) and 2.0 min (51 atoms, 6 k-points, cell with vacuum) on 16 vCPUs (AMD EPYC).", "Together these used 5.9 vCPU-hours.", "These runs were for 3 cuts of its faces together."]}}